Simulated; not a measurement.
{"formula": "SrGeO3", "space_group": "Pm-3m", "property": "Bader charges", "method": {"name": "r²SCAN, with Bader's analysis of the density", "program": "our DFT code", "known_error": "In our tests on over 100 crystals, our DFT code's and VASP's mean charges of an element differed by 0.01 e in the median, and by about 0.3 e at most, in perchlorates, where our DFT code's match a calculation with all the electrons."}, "notes": ["A Bader charge is not an oxidation state: in a salt it's usually smaller, and in an alloy it also counts how the atoms share the space.", "Our own script averages the atoms' charges, and gives any maximum of the density on a bond between two like atoms of a non-metal or metalloid to those atoms.", "The remaining notes are on the crystal's structure and ground state.", "The measured crystal that matches it was made under high pressure, and may be only metastable at normal pressure.", "A real form can lie above another if it is made at high pressure or temperature. DFT can also misrank two forms, as r²SCAN puts rutile above anatase, and hcp Co above bcc."], "caution": "The crystal's structure or ground state is in some doubt; see the notes after the results.", "structure": {"cell": {"a": 3.803}, "sites": [["Sr", "1a", 0, 0, 0], ["Ge", "1b", 0.5, 0.5, 0.5], ["O", "3c", 0, 0.5, 0.5]], "relaxed_in": "r²SCAN", "starting_structure": "a measured one from the Crystallography Open Database"}, "values": {"mean_charges_e": {"Sr": 1.62, "Ge": 2.58, "O": -1.4}, "mean_basin_volumes_Å3": {"Sr": 14.5, "Ge": 5.9, "O": 11.5}}, "ground_state": {"method": "r²SCAN", "program": "our DFT code", "energy_above_hull_meV_per_atom": 84, "magnetic_order": "none"}, "notes_on_the_results": {"notes": ["The remaining notes are on the crystal's structure and ground state.", "The crystal lies 84 meV per atom above another structure of this formula, a measured one (COD 1530475) in space group P-1.", "At its size, the gap in r²SCAN is typically 20 to 40% too narrow, by our tests, and can be under half the real one."]}, "run_times": {"this_property": ["Our DFT code, r²SCAN single point with Bader charges (5 atoms, 686 k-points): 3 s on 4 vCPUs (AMD EPYC)."]}}